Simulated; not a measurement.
{"conductor": "TiSi2 (C54)", "space_group": "Fddd", "boundary": "(113) twin boundary", "disorientation_deg": 69, "guest": "Ni in place of Si", "series": ["The resistance that guests add to the (113) twin boundary of TiSi2 (C54)", "The resistance that Ni adds to conductors' grain boundaries"], "method": "Landauer transmission at zero bias between two semi-infinite perfect crystals, from plane-wave PAW DFT in our DFT code, in r²SCAN, PBEsol and LAK (the meta-GGA of Lebeda, Aschebrock and Kümmel), all on one structure. The junction's potential comes from a slab of 128 atoms, with about 15 Å or more of each crystal, k-points that span 38 Å or more, a Gaussian smearing of 0.1 eV and no search for lower electronic states. Each crystal's potential comes from a bulk run of its own. The plane waves fade out smoothly around 480 eV in r²SCAN, 360 eV in PBEsol and 570 eV in LAK. The conductance per area, G, is averaged over the electrons' energies at 300 K, with the atoms at rest, and is summed over 823 inequivalent k-points in r²SCAN, which the program refined. With G₁ and G₂ the perfect crystals' ballistic conductances, the specific resistance is 1/G − (1/G₁ + 1/G₂)/2, a formula that takes the arriving electrons' directions to be randomised. 1 fΩ m² is 10⁻¹⁵ Ω m². Those sizes and methods are of the cell with 2.79 guests per nm². The clean boundary has the same cutoffs, in its own repeat.", "structure_found_by": "The clean boundary is flat, ordered and at 0 K. 7,218 trials on interatomic potentials, ranked by the learned potential PET-MAD, proposed its forms, at the crystal's own composition. r²SCAN relaxed the best in a periodic bicrystal, whose boundaries are about 14 Å apart, and this is the lowest that ended soundly, or the simplest that ties with it. It was then set between two perfect crystals at r²SCAN's lattice, which were held at the offset of that bicrystal's grains, and r²SCAN relaxed the 20 Å between them again, in a slab with about 7 Å or more of each. At 1.4 guests per nm², a learned potential proposed the guest's sites, r²SCAN relaxed 6 of them, and the lowest sound one was taken. Each denser cell starts from that site in a smaller repeat, with no new search, so it needn't be the lowest form at its coverage, and whether it would form wasn't calculated. Every cell was relaxed as a bicrystal with guests at one of its two boundaries, whose grains could part and slide, and then between perfect crystals as the clean one was. The guests are an ordered array, and not a random one. The dilute guest had no moment over 0.1 μB, so no cell has spin.", "tests": "On 15 ordered grain boundaries in 11 conductors, 25 Å of each crystal in the slab changed the resistance by at most 0.5%. Relaxing a region about 10 Å thicker around each of those boundaries changed its resistance by at most 2%. As a second code, SIESTA with TBtrans repeated 200 of our smaller ordered boundaries in PBEsol, on the same structures and by the same formula. Of those, 95 had a guest, and 183 were drawn at random. It gave no result on 2 more. Our DFT code's whole resistance differed from SIESTA's by a median 1.3%, and by at most 20%. In seven null tests, in which the guest was the host's own atom in a shaken supercell, the resistance came within 1.5% of the clean boundary's, and our margin for a real change is twice that. Without the refined run, what the guests add in the main method moved by a median 0.2% of the clean boundary's resistance, and by at most 3%, in 51 cells of 19 cases. A null test at copper's coherent twin was then 3.6% off, so without that run the margin is 7% at a boundary that reflects under a tenth.", "lab_check": "We found no usable measurement of what a known amount of an impurity adds to a boundary's resistance. On elemental metals' clean boundaries this method missed its lab check, as in earlier studies, since real polycrystals resisted up to several times as much.", "the_dilute_site": {"about": "In r²SCAN, PBEsol and RPBE, on r²SCAN's structures, scaled to each method's lattice, at a fixed length and at 0 K. A negative energy favours the boundary over the guest's lowest such site in the bulk. In 20 tests, twice the area moved such an energy by about 0.04 eV on average (3 to 6% of the mean size), and by 0.2 eV at most. The lab check above isn't of these energies.", "sort": "in place of Si", "distance_from_the_boundary's_plane_A": 0.91, "segregation_energy_eV": {"r²SCAN": -2.28, "PBEsol": -2.14, "RPBE": -1.97}}, "by_coverage": [{"guests_per_nm2": 1.4, "guests'_spacing_along_their_rows_and_between_those_A": [8.3, 8.6], "doubts": ["Some of these results are doubtful; see the notes after them."], "results": {"r²SCAN": {"specific_resistance_fOhm_m2": 1.82, "conductance_per_fOhm_m2": 0.2867, "perfect_crystal's_ballistic_conductance_per_fOhm_m2": 0.601, "percent_of_channels_reflected": 52.3, "program's_estimate_of_the_k_sum's_error_in_the_conductance_percent": 0.8}, "PBEsol": {"specific_resistance_fOhm_m2": 1.79, "conductance_per_fOhm_m2": 0.289, "perfect_crystal's_ballistic_conductance_per_fOhm_m2": 0.6, "percent_of_channels_reflected": 51.9, "program's_estimate_of_the_k_sum's_error_in_the_conductance_percent": 0.8}, "LAK": {"specific_resistance_fOhm_m2": 1.8, "conductance_per_fOhm_m2": 0.2892, "perfect_crystal's_ballistic_conductance_per_fOhm_m2": 0.605, "percent_of_channels_reflected": 52.2, "program's_estimate_of_the_k_sum's_error_in_the_conductance_percent": 0.8}}, "clean_boundary's_specific_resistance_fOhm_m2": {"r²SCAN": 1.67, "PBEsol": 1.66, "LAK": 1.66}, "added_resistance_fOhm_m2": {"r²SCAN": 0.15, "PBEsol": 0.14, "LAK": 0.14}, "added_as_percent_of_the_clean": {"r²SCAN": 9, "PBEsol": 8, "LAK": 9}, "agreement": "All 3 methods with a value have it raise the resistance, by 8% to 9%.", "in_r²SCAN": {"guest's_neighbours_within_1.25_times_its_shortest_bonds_A": {"Si": [2.24, 2.26, 2.28, 2.32, 2.34, 2.56], "Ti": [2.6, 2.72]}, "widening_over_the_clean_boundary_A": -0.09, "grains'_slide_from_the_start_A": 0.35, "largest_change_in_a_distance_under_3.5_A_from_the_start_A": 0.23, "guest's_Bader_charge_e": -1.02}, "notes_on_the_results": {"doubts": ["In r²SCAN and PBEsol and LAK this cell or the clean one lacks the second, refined self-consistent run, so their difference is less sure."]}}, {"guests_per_nm2": 2.79, "guests'_spacing_along_their_rows_and_between_those_A": [4.8, 7.5], "doubts": ["Some of these results are doubtful; see the notes after them."], "results": {"r²SCAN": {"specific_resistance_fOhm_m2": 1.61, "conductance_per_fOhm_m2": 0.3049, "perfect_crystal's_ballistic_conductance_per_fOhm_m2": 0.6, "percent_of_channels_reflected": 49.2, "program's_estimate_of_the_k_sum's_error_in_the_conductance_percent": 0.7}, "PBEsol": {"specific_resistance_fOhm_m2": 1.58, "conductance_per_fOhm_m2": 0.3084, "perfect_crystal's_ballistic_conductance_per_fOhm_m2": 0.6, "percent_of_channels_reflected": 48.6, "program's_estimate_of_the_k_sum's_error_in_the_conductance_percent": 0.7}, "LAK": {"specific_resistance_fOhm_m2": 1.61, "conductance_per_fOhm_m2": 0.3059, "perfect_crystal's_ballistic_conductance_per_fOhm_m2": 0.604, "percent_of_channels_reflected": 49.3, "program's_estimate_of_the_k_sum's_error_in_the_conductance_percent": 0.7}}, "clean_boundary's_specific_resistance_fOhm_m2": {"r²SCAN": 1.67, "PBEsol": 1.66, "LAK": 1.66}, "added_resistance_fOhm_m2": {"r²SCAN": -0.06, "PBEsol": -0.08, "LAK": -0.05}, "added_as_percent_of_the_clean": {"r²SCAN": -3, "PBEsol": -5, "LAK": -3}, "agreement": "The change is within our margin of 3% in some of the methods.", "in_r²SCAN": {"guest's_neighbours_within_1.25_times_its_shortest_bonds_A": {"Si": [2.26, 2.27, 2.28, 2.29, 2.32, 2.79], "Ti": [2.63, 2.75]}, "widening_over_the_clean_boundary_A": -0.17, "grains'_slide_from_the_start_A": 0.83, "largest_change_in_a_distance_under_3.5_A_from_the_start_A": 0.79, "guest's_Bader_charge_e": -0.95}, "notes_on_the_results": {"doubts": ["From its start at the searched site the grains slid by 0.8 Å, and neighbours' distances changed by up to 0.8 Å. So the boundary has changed its form, and the added resistance includes that.", "In r²SCAN and PBEsol and LAK this cell or the clean one lacks the second, refined self-consistent run, so their difference is less sure."]}}], "the_boundary": {"about": "In r²SCAN, for the clean boundary in the periodic bicrystal. A bond joins unlike atoms within 3.47 Å. An atom is disturbed if its neighbours lie, as a root mean square, over a tenth of the shortest bond from their places in either grain.", "lattice_constants_A": [4.779, 8.228, 8.521], "energy_J_m2": 1.369, "excess_volume_A3_per_A2": 0.21, "repeat's_area_A2": 35.8, "the_boundary's_plane_is": "no mirror or glide plane", "disturbed_atoms_per_nm2": 33.5, "net_bonds_missing_per_nm2": 5.6, "shortest_distances_A": {"bicrystal": {"Si–Si": 2.27, "Si–Ti": 2.44, "Ti–Ti": 3.12}, "bulk": {"Si–Si": 2.52, "Si–Ti": 2.55, "Ti–Ti": 3.19}}}, "structure_at_2.79_guests_per_nm2": {"guest's_place_among_the_atoms_between_counted_from_0": 28, "repeat_in_the_plane_A": [[4.7576, 0.0, 0.0], [-1.1574, 7.5218, 0.0]], "lower_crystal": {"fills_the_heights_below_A": 4.011, "vectors_A": [[-4.7576, 0.0, 0.0], [1.1574, -7.5218, 0.0], [-2.3574, 3.4055, 2.3408]], "atoms_A": [["Ti", 4.768, 3.456, 8.985], ["Ti", 5.947, 2.96, 6.059], ["Si", 8.281, 1.911, 2.753], ["Si", 5.969, 3.018, 3.513], ["Si", 8.348, 1.811, 5.269], ["Si", 3.545, 4.11, 6.849]]}, "atoms_between_A": [["Ti", 3.567, 4.169, 4.3], ["Si", 1.148, 0.702, 4.506], ["Si", 1.164, 5.314, 5.086], ["Si", 3.591, 1.811, 5.262], ["Si", 3.612, 6.424, 5.854], ["Ti", 1.193, 2.96, 6.057], ["Ti", 2.371, 0.05, 6.641], ["Si", 3.546, 4.107, 6.845], ["Si", -0.029, 1.199, 7.43], ["Si", 1.225, 5.216, 7.597], ["Si", 2.418, 2.308, 8.193], ["Ti", 3.588, 6.367, 8.398], ["Ti", 0.011, 3.461, 8.989], ["Si", 2.349, -0.006, 9.184], ["Si", 2.355, 4.594, 9.738], ["Si", 0.054, 1.097, 9.937], ["Si", 0.075, 5.708, 10.548], ["Ti", 2.404, 2.237, 10.751], ["Ti", 2.438, 6.862, 11.288], ["Si", -0.004, 3.418, 11.55], ["Si", 1.158, 0.431, 12.127], ["Si", 2.438, 4.496, 12.218], ["Si", 3.725, 1.639, 12.849], ["Ti", -0.037, 5.572, 13.168], ["Ti", 1.363, 2.624, 13.593], ["Si", 2.255, 6.822, 13.758], ["Si", 1.951, 4.707, 14.788], ["Si", 1.246, 0.295, 14.789], ["Ni", 3.373, 1.179, 15.059], ["Ti", -0.436, 3.594, 15.477], ["Ti", 3.279, 6.387, 16.096], ["Si", 1.935, 2.54, 16.179], ["Si", 0.835, 5.344, 16.856], ["Si", 4.422, 1.279, 17.058], ["Si", 3.18, 4.181, 17.635], ["Ti", 2.02, 0.178, 17.706], ["Ti", 0.835, 3.077, 18.389], ["Si", 3.253, 6.536, 18.604], ["Si", 3.23, 1.913, 19.16], ["Si", 0.814, 5.431, 19.363], ["Si", 0.809, 0.805, 19.918], ["Ti", 3.215, 4.278, 20.162], ["Ti", 2.046, 7.186, 20.732], ["Si", 0.872, 3.122, 20.934], ["Si", -0.318, 6.038, 21.525], ["Si", 3.168, 2.018, 21.692], ["Si", 1.994, 4.926, 22.287], ["Ti", 0.814, 0.871, 22.472], ["Ti", -0.36, 3.777, 23.067], ["Si", 2.058, 7.245, 23.276], ["Si", 2.04, 2.625, 23.862], ["Si", -0.382, 6.136, 24.033]], "upper_crystal": {"fills_the_heights_above_A": 24.327, "vectors_A": [[4.7576, 0.0, 0.0], [-1.1574, 7.5218, 0.0], [2.3574, -3.4055, 2.3408]], "atoms_A": [["Ti", -0.361, 3.777, 23.069], ["Ti", -1.54, 4.273, 20.143], ["Si", -3.875, 5.323, 16.837], ["Si", -1.563, 4.216, 17.597], ["Si", -3.941, 5.423, 19.353], ["Si", 0.861, 3.124, 20.933]]}}, "run_times": ["r²SCAN relaxation between two leads, in our DFT code (88 atoms): 13 s on one H200.", "r²SCAN relaxation of a bicrystal and its third vector, in our DFT code, 2 runs (144 atoms): 163 to 401 s each on 32 vCPUs (Intel Xeon).", "r²SCAN relaxation between two leads, in our DFT code, 2 runs (88 to 176 atoms): 62 to 253 s each on 32 vCPUs (AMD EPYC, Intel Xeon).", "r²SCAN transmission in our DFT code, 2 runs (128 to 256 atoms): 98 to 219 s each on one H100.", "PBEsol transmission in our DFT code, 2 runs (128 to 256 atoms): 96 to 192 s each on one H100.", "LAK transmission in our DFT code, 2 runs (128 to 256 atoms): 125 to 298 s each on one H100.", "LAK transmission in our DFT code (128 atoms): 3,132 s on 32 vCPUs (Intel Xeon).", "r²SCAN relaxation of a bicrystal and its third vector, in our DFT code, 2 runs (72 atoms): 98 to 170 s each on 16 vCPUs (Intel Xeon, Intel Xeon 6975P-C).", "r²SCAN transmission in our DFT code (128 atoms): 1,034 s on 32 vCPUs (AMD EPYC).", "PBEsol transmission in our DFT code (128 atoms): 1,118 s on 32 vCPUs (AMD EPYC)."]}